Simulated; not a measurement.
{"formula": "Rb2CuMgCl5", "space_group": "Cmc2_1", "property": "relaxed structure and formation energy", "method": {"name": "r²SCAN+rVV10", "program": "dft"}, "notes": ["A learned potential took the relaxation's first steps, and DFT finished it. No distortion of lower symmetry was looked for, except any that an order of spins or orbitals brings, so the crystal may be unstable against one.", "The hull is built from a list of measured and predicted phases of these elements, in the same method. Most of those were relaxed by a learned potential and then loosely by DFT, which in a few left the potential's cell as it was.", "In our tests the cohesive energies of 22 transition metals missed by 0.4 eV per atom on average, and a compound carries its elements' errors in proportion.", "A label such as Rb1 counts that element's sites, in the structure's order.", "The formation energy is relative to bcc Rb, fcc Cu, hcp Mg and Cl₂ molecules.", "Our list of phases has no other structure of this formula, so none was compared.", "r²SCAN binds monovalent Cu in halides too weakly against divalent Cu and the metal, by 0.3 to 0.5 eV for each Cu atom in our tests against measurement. So it makes the real CuCl, CuBr and CuI unstable, and halides with less Cu too stable.", "r²SCAN+rVV10 puts Cu's and Ag's filled d levels too high, so such a compound's gap is typically 1 to 2 eV too narrow, and can close."], "values": {"formation_energy_eV_per_atom": -1.9, "energy_above_hull_meV_per_atom": 43, "cohesive_energy_eV_per_atom": 3.47, "band_gap_eV": 2.51, "gap_is_direct": true, "least_direct_gap_eV": 2.51, "density_g_per_cm3": 3.09, "volume_Å3_per_atom": 26.02, "magnetic_order": "none", "dimensions_of_bonding": 3, "is_polar": true, "nearest_neighbours_Å": {"Cu–Cl": 2.21, "Mg–Cl": 2.42, "Rb–Cl": 3.15}, "neighbours": {"Rb1": "8 Cl (7 at 3.17 to 3.44 and 1 at 4.07 Å), 2 Rb at 3.90 Å and 2 Cu at 3.94 Å [1 more Cl at 4.50 Å]", "Rb2": "8 Cl at 3.15 to 3.64 Å", "Cu": "4 Cl (1 at 2.21, 2 at 2.30 and 1 at 2.70 Å) [CuCl₄, with angles of 92, 100, 116 and 121°]", "Mg": "6 Cl at 2.42 to 2.60 Å [MgCl₆ octahedron, angles 82 to 99°]", "Cl1": "2 Cu at 2.30 Å (116° apart), 1 Mg at 2.54 Å and 2 Rb at 3.64 and 4.07 Å", "Cl2": "2 Mg at 2.56 Å (99° apart) and 3 Rb (2 at 3.26 and 1 at 3.28 Å)", "Cl3": "2 Mg at 2.60 Å, 1 Cu at 2.70 Å and 3 Rb (1 at 3.43 and 2 at 3.44 Å)", "Cl4": "1 Mg at 2.42 Å and 4 Rb (2 at 3.21 and 2 at 3.24 Å)", "Cl5": "1 Cu at 2.21 Å and 4 Rb (2 at 3.15 and 2 at 3.17 Å)"}, "shortest_distances_of_other_pairs_Å": {"Cu–Mg": 3.54, "Cu–Cu": 3.9, "Mg–Mg": 3.9}, "lowest_mixture_of_other_formulas": [{"formula": "Rb3Mg2Cl7", "space_group": "I4/mmm", "share_of_atoms": 0.667, "formation_energy_eV_per_atom": -2.31, "structure_is_from": "Alexandria"}, {"formula": "RbCuCl3", "space_group": "I4/mcm", "share_of_atoms": 0.278, "formation_energy_eV_per_atom": -1.451, "structure_is_from": "the Materials Project"}, {"formula": "Cu", "share_of_atoms": 0.056}], "energy_above_that_mixture_meV_per_atom": 43}, "structure": {"cell": {"a": 3.898, "b": 18.761, "c": 12.812}, "sites": [["Rb", "4a", 0, 0.1168, 0], ["Rb", "4a", 0, 0.1292, 0.3825], ["Cu", "4a", 0, 0.4423, 0.2469], ["Mg", "4a", 0, 0.2075, 0.6769], ["Cl", "4a", 0, 0.0729, 0.6548], ["Cl", "4a", 0, 0.2887, 0.0475], ["Cl", "4a", 0, 0.3053, 0.3103], ["Cl", "4a", 0, 0.3362, 0.6896], ["Cl", "4a", 0, 0.4975, 0.3996]], "relaxed_in": "r²SCAN+rVV10", "before_relaxation": {"source": "a calculated one from the Alexandria database", "space_group": "Cmc2_1", "cell": {"a": 3.966, "b": 19.404, "c": 13.179}, "sites": [["Rb", "4a", 0, 0.1215, 0], ["Rb", "4a", 0, 0.1266, 0.3839], ["Cu", "4a", 0, 0.4407, 0.2538], ["Mg", "4a", 0, 0.209, 0.6809], ["Cl", "4a", 0, 0.0777, 0.6673], ["Cl", "4a", 0, 0.2908, 0.0531], ["Cl", "4a", 0, 0.301, 0.3114], ["Cl", "4a", 0, 0.3346, 0.6904], ["Cl", "4a", 0, 0.4945, 0.4034]]}}, "notes_on_the_results": {"notes": ["Through its 4 Cl, Cu shares edges with 2 Mg, and corners with 2 Cu (Cu–Cl–Cu 116°). Through its 6 Cl, Mg shares edges with 2 Cu and 2 Mg. That count leaves out Rb.", "No moments survive from a start with parallel spins.", "The band gap is direct, at Γ. The valence bands are as high at the zone-boundary point k = (0, 1, 0), to within 0.01 eV. Here k is in the reciprocal axes of the conventional cell."], "on_the_method": {"known_error": "On compounds with a large volume per atom in our tests, it missed measured formation enthalpies by 0.06 eV per atom and volumes by 1.7% on average. Its competing phases and elements may have used any of our builds. Put on one zero, their energies agreed within 0.13 meV per atom in nine of ten, but about one magnetic run in fifty ended in another state."}}, "run_times": {"relaxation_and_ground_state": ["The learned potential PET-MAD, first guess at the structure, which DFT may not use (18 atoms): 9 s on 4 vCPUs (AMD EPYC).", "r²SCAN+rVV10 single point (18 atoms, 20 k-points, spin-polarised): 49 s on 4 vCPUs (Intel Xeon).", "r²SCAN+rVV10 single point (18 atoms, 80 k-points): 18 s on 16 vCPUs (Intel Xeon).", "r²SCAN+rVV10 relaxation (18 atoms, 20 k-points, 6 steps): 8 s on 16 vCPUs (AMD EPYC).", "r²SCAN+rVV10 single point with band energies (18 atoms, 20 k-points, bands at 48 k-points): 7 s on 16 vCPUs (AMD EPYC).", "r²SCAN+rVV10 single point with band energies (18 atoms, 20 k-points, bands at 8 k-points): 34 s on 4 vCPUs (Intel Xeon).", "Together these used 15 vCPU-minutes."]}}